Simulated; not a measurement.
{"formula": "AsP3", "space_group": "Pm", "property": "relaxed structure and formation energy", "method": {"name": "r²SCAN+rVV10", "program": "dft", "known_error": "On layered crystals in our tests, it missed measured formation enthalpies by 0.08 eV per atom and volumes by 1.9% on average. Its competing phases and elements may have used one too. Put on one zero, their energies agreed within 0.13 meV per atom in nine of ten, but about one magnetic run in fifty ended in another state."}, "notes": ["DFT took every step of the relaxation. No distortion of lower symmetry was looked for, except any that an order of spins or orbitals brings, so the crystal may be unstable against one.", "The hull is built from a list of measured and predicted phases of these elements, in the same method. Most of those were relaxed by a learned potential and then loosely by DFT, which in a few left the potential's cell as it was.", "The states at the Fermi level are averaged over about 0.1 eV.", "A label such as P1 counts that element's sites, in the structure's order.", "The formation energy is relative to grey As and black P (measured enthalpies usually start from red P or else from white P, which lies higher)."], "caution": "Some of these results are doubtful; see the notes after them.", "structure": {"cell": {"a": 5.264, "b": 3.523, "c": 3.881, "beta": 96.71}, "sites": [["As", "1a", 0, 0, 0], ["P", "1a", 0.4745, 0, 0.0874], ["P", "1b", 0.5177, 0.5, 0.4726], ["P", "1b", 0.9502, 0.5, 0.5796]], "relaxed_in": "r²SCAN+rVV10", "before_relaxation": {"source": "a calculated one from the Alexandria database", "space_group": "Pm", "cell": {"a": 5.827, "b": 3.366, "c": 6.078, "beta": 107.57}, "sites": [["As", "1a", 0, 0, 0], ["P", "1a", 0.4136, 0, 0.2337], ["P", "1b", 0.5115, 0.5, 0.026], ["P", "1b", 0.9034, 0.5, 0.2341]]}}, "values": {"formation_energy_eV_per_atom": 0.077, "energy_above_hull_meV_per_atom": 77, "cohesive_energy_eV_per_atom": 3.35, "band_gap_eV": 0.0, "states_at_fermi_level_per_eV_per_atom": 0.12, "unenhanced_sommerfeld_coefficient_mJ_per_K2_per_mol_of_atoms": 0.28, "density_g_per_cm3": 3.9, "volume_Å3_per_atom": 17.87, "magnetic_order": "none", "dimensions_of_bonding": 2, "is_polar": true, "nearest_neighbours_Å": {"P–P": 2.27, "As–P": 2.39}, "neighbours": {"As": "6 P (3 at 2.39 to 2.48 and 3 at 2.83 to 2.89 Å)", "P1": "2 P at 2.30 Å and 2 As at 2.48 and 2.83 Å", "P2": "3 P (1 at 2.27 and 2 at 2.30 Å)", "P3": "1 P at 2.27 Å and 2 As at 2.39 Å"}, "lowest_mixture_of_other_formulas": [{"formula": "P", "share_of_atoms": 0.75}, {"formula": "As", "share_of_atoms": 0.25}], "energy_above_that_mixture_meV_per_atom": 77, "lower_form_from_a_second_start": {"space_group": "Pm", "cell": {"a": 6.199, "b": 3.351, "c": 5.211, "beta": 119.56}, "sites": [["As", "1a", 0, 0, 0], ["P", "1a", 0.4307, 0, 0.1552], ["P", "1b", 0.5122, 0.5, 0.4836], ["P", "1b", 0.9215, 0.5, 0.6465]]}}, "notes_on_the_results": {"notes": ["The crystal's relaxation moved far from the starting structure.", "Through its 6 P, As shares edges with 4 As, and corners with 6 As (As–P–As 165°).", "The strongest bonds, judged by their lengths, form layers, and the shortest contact between those is As–P at 2.83 Å.", "Started from a learned potential's guess instead, DFT relaxes the crystal into another form, with space group Pm and 23.54 Å³ per atom, which is 5 meV per atom lower.", "Neighbours in that form: As has 3 P (2 at 2.36 and 1 at 2.38 Å). P1 has 2 P at 2.27 Å and 1 As at 2.38 Å. P2 has 3 P (1 at 2.24 and 2 at 2.27 Å). P3 has 1 P at 2.24 Å and 2 As at 2.36 Å.", "In that form the strongest bonds, judged by their lengths, form layers, and the shortest contact between those is As–P at 3.99 Å.", "The other values and the later notes are of the crystal, and not of that form.", "Another structure of this formula, one from Alexandria in space group Cm, lies 16 meV per atom below the crystal. That structure has a formation energy of 0.061 eV per atom and 22.6 Å³ per atom, and is listed with 4 atoms in its primitive cell. On its own mesh of k-points, that structure's gap is 0.2 eV in r²SCAN+rVV10 (a full calculation, which looks between those k-points, may find it up to 1 eV narrower, or closed).", "No moments survive from a start with parallel spins.", "Its electrons could fill whole bands, but these overlap the next by at least 0.99 eV."]}, "run_times": {"relaxation_and_ground_state": ["The learned potential PET-MAD, first guess at the structure, which DFT may not use (4 atoms): 19 s on 4 vCPUs (AMD EPYC).", "r²SCAN+rVV10 single point, 4 runs (4 atoms): from 11 s (432 k-points, light settings) to 19 s (432 k-points, spin-polarised, light settings) on 4 vCPUs (AMD EPYC), summing to 55 s.", "r²SCAN+rVV10 relaxation, 4 runs (4 atoms): from 17 s (200 k-points, 7 steps) to 28 s (54 k-points, 17 steps) on 4 vCPUs (AMD EPYC), summing to 91 s.", "r²SCAN+rVV10 relaxation, 3 runs (4 atoms): from 12 s (384 k-points, 6 steps) to 37 s (3,042 k-points, 9 steps) on 16 vCPUs (AMD EPYC), summing to 63 s.", "r²SCAN+rVV10 single point with band energies (4 atoms, 576 k-points, bands at 816 k-points): 10 s on 16 vCPUs (AMD EPYC).", "Together these used 30 vCPU-minutes."]}}